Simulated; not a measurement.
{"formula": "ZrGeTeSe3", "space_group": "Cmc2_1", "property": "spin–orbit splittings at the band edges", "method": {"name": "r²SCAN with spin–orbit coupling", "program": "dft", "known_error": "In our tests on 11 semiconductors with no atom heavier than tellurium, r²SCAN's split-off energies were typically 5% under the measured ones (in Carrier and Wei, arXiv:cond-mat/0403409), while its gaps are usually too narrow, and its spin splittings have had only one test against measurement (Sakano et al., arXiv:1205.3005)."}, "notes": ["The bands, and so the gap, were made self-consistent with spin–orbit coupling, with no atom moved.", "Coordinates of k are in the reciprocal axes of the conventional cell.", "The remaining notes are on the crystal's structure and ground state.", "Without spin–orbit coupling, a narrow gap in r²SCAN+rVV10 of a compound of Sb, Te, Hg or Tl can be too wide as well as too narrow."], "structure": {"cell": {"a": 3.804, "b": 15.383, "c": 10.462}, "sites": [["Zr", "4a", 0, 0.1511, 0], ["Ge", "4a", 0, 0.2743, 0.2037], ["Te", "4a", 0, 0.4945, 0.4735], ["Se", "4a", 0, 0.1233, 0.7315], ["Se", "4a", 0, 0.2285, 0.4286], ["Se", "4a", 0, 0.4026, 0.6769]], "relaxed_in": "r²SCAN+rVV10", "starting_structure": "a calculated one from the Open Quantum Materials Database"}, "values": {"r²SCAN_gap_without_the_coupling_eV": 0.62, "r²SCAN_gap_with_the_coupling_eV": 0.58, "valence_top_at": "zone-boundary point k = (0, 1, 0)", "conduction_bottom_at": "near k = (0, 0, 0.46)", "valence_spin_splitting_meV": 0, "valence_spin_splitting_coefficient_α_eV_Å": 0.06, "conduction_spin_splitting_meV": 0}, "ground_state": {"method": "r²SCAN+rVV10", "program": "dft", "energy_above_hull_meV_per_atom": 21, "magnetic_order": "none"}, "notes_on_the_results": {"notes": ["Without the coupling, the valence edge at the zone-boundary point k = (0, 1, 0) has three levels within 411 meV. With it, the second pair of levels there lies 237 meV lower than the first, and the third 492 meV lower. The closest fit to one threefold level has a split-off energy of 218 meV. That doesn't count as a value, since levels so far apart may be unrelated, and fit by chance.", "Without the coupling, the conduction edge isn't a threefold level that lies clear of the other bands, so it gets no split-off energy.", "Spins at the valence edge: the band's two branches lie within 1 meV of each other. Near the zone-boundary point k = (0, 1, 0) they part by 2αk, with a linear coefficient α of 0.06 eV Å along [1 0 0] and next to nothing across it. The spins keep mostly to one axis, along [0 1 0]. Their component along it makes up 95% of their squared length, with each direction of k weighted by its splitting squared. Rashba's pattern makes up 72% of the spins' squared length, with the same weights.", "Spins at the conduction edge: the band's two branches lie within 1 meV of each other. The edge lies 0.025 Å⁻¹ from the zone-boundary point k = (0, 0, 0.5), where time reversal makes them meet, and 5.9 meV lower than the band there. That is more than the splitting, so the edge has been moved by something else, and no linear coefficient describes it."]}, "run_times": {"this_property": ["r²SCAN single point, 2 runs (12 atoms): 16 s (48 k-points) and 30 s (120 k-points) on 4 vCPUs (AMD EPYC).", "r²SCAN single point with band energies (12 atoms, 80 k-points, bands at 99 k-points): 18 s on 16 vCPUs (AMD EPYC).", "r²SCAN single point with band energies (12 atoms, 80 k-points, bands at 8 k-points): 29 s on 4 vCPUs (AMD EPYC).", "r²SCAN+SOC single point with band energies (12 atoms, 81 k-points, with a search for the band edges over many further k-points): 73 s on 16 vCPUs (AMD EPYC).", "Together these used 29 vCPU-minutes."]}}